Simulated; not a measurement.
{"material": "amorphous SiO₂/largely crystalline HfO₂ with an oxide layer of 75% Gd and 25% Ra", "family": "dipole layers between amorphous silica and largely crystalline hafnia", "design": {"dopant": "Gd", "codopant": "Ra", "share": 25}, "added_cations_1e14_per_cm2": {"Gd": 5.44, "Ra": 1.81}, "method": "Learned potentials made this structure. NEP89 quenched the two films, and PET-MAD relaxed them, and then, with every mass set to 25 u, melted the middle of the stack at 5000 K, held it at 3200 K for 4.5 ps, cooled it to 1400 K in 9 ps and then to 100 K, and relaxed it. r²SCAN in VASP at 420 eV (PAW, Γ point, dipole correction) then relaxed it for up to 12 steps, towards 0.12 eV/Å. Atoms tagged 0 stayed where the potentials put them, and those tagged 2 moved as one body. A threshold shift is the vacuum step of a blank, which is the same stack with a layer of HfO₂, less this stack's. The learned potential is poor for open 4f shells, so it melted Y in place of Gd, and only the DFT relaxation tells the two apart. There Gd is trivalent, with its 4f electrons held in the core, so their levels are left out of the gap. Our DFT code has no PAW file of Eu, Gd or Yb with 4f in the core, so VASP calculated these cells. The undoped ones are our DFT code's.", "check_against_measurements": "This method missed its check: for six elements, differences between mean shifts were 0.32 V off, where 0.25 was allowed and predicting no change gives 0.44. That supports a large change's direction, and not its size. The other quantities are unchecked. Measured with Gd alone, in other stacks: about −0.35 V from a cap of unknown dose, though +0.11 V without the gate's silicon overlayer (Caraveo-Frescas et al., Applied Physics Letters, 2012). No measured shift was compared for Ra.", "limits": "There is no silicon channel, gate metal or fixed charge, and the layer was put at the interface by hand. The potentials have no explicit long-range electrostatics. PET-MAD's energies favour large dipoles more than r²SCAN's do, so it probably exaggerates differences between layers. The slab's free faces can set its gap. The melt's height is fixed by an assumed volume for each oxide, which the added thickness mostly repeats.", "note": "This is one small glass. Its step scatters from glass to glass by 0.6 to 1.2 V, depending on the layer, so only the mean of many is a prediction. A state's shares are of its weight inside VASP's PAW spheres, and another division would give other shares.", "zero_of_the_shifts": "The blank only adds HfO₂ to HfO₂, which should shift nothing, yet its vacuum step lies 0.26 ± 0.05 V from that of the stack with no layer, for an unknown cause. So the zero of these shifts is unsure by about that much, and those from the blank were mostly more negative than the measured ones.", "threshold_shift_of_all_cells_V": {"mean": -0.665, "standard_error": 0.073, "cells": 128, "mean_from_the_stack_with_no_layer": -0.4}, "r2SCAN": {"vacuum_step_hafnia_less_silica_eV": -0.403, "slab_gap_eV": 3.538, "highest_filled_state_shares": {"O": 0.94, "Si": 0.0, "Hf": 0.06, "Ra": 0.0, "Gd": 0.0}, "lowest_empty_state_shares": {"O": 0.27, "Si": 0.04, "Hf": 0.27, "Ra": 0.07, "Gd": 0.35}, "threshold_shift_V": -1.422, "largest_force_left_eV_per_angstrom": 0.184, "dopants": {"Gd": {"effective_coordination_number": 5.32, "oxygen_bond_angstrom": 2.31, "share_of_its_oxygens_on_Si": 0.48, "share_of_its_oxygens_on_Hf": 0.68}, "Ra": {"effective_coordination_number": 5.84, "oxygen_bond_angstrom": 2.817, "share_of_its_oxygens_on_Si": 0.07, "share_of_its_oxygens_on_Hf": 1.0}}, "Si_O_Si_bridges": 40, "oxygens_on_one_Si": 15, "O_O_bonds": 0}, "structure_from_the_learned_potentials": {"cell_angstrom": [10.5, 10.5, 29.0], "elements": "O Si O O O O O O Si Si O O O Si O O O Si O O Si O O O Si Si O Si Si Si Si O O O O O O Si Si O Si O Si O O O O O Si Si O O O Si O O O Si O O Si O Si O O Si Si O O O O O Hf O O O Hf O O O O O O O O O Hf O Hf O O O O O O O Hf O O O O O Hf O Hf O O O Hf O Hf Hf Hf O O O Hf O Hf Hf O O O Hf Hf O Hf O Hf O O Hf O O O Hf O Hf Hf Hf O Hf O O O O O O O Ra O O Ra O Gd Gd O O Gd Gd Gd Gd O", "tags": "1100001100011111010100011011000110001000100101011100010010010101011010002121112222112222121221221112211112122222121211112112212221221111121221111111111111111111111", "positions_angstrom": [[9.657, 4.709, 12.234], [0.617, 1.382, 9.116], [7.84, 9.416, 5.505], [8.157, 5.403, 7.294], [1.144, 0.239, 5.751], [3.814, 4.537, 5.492], [7.047, 8.722, 10.077], [7.198, 0.836, 9.255], [5.002, 1.686, 6.027], [2.759, 5.348, 6.454], [5.724, 2.92, 5.281], [2.251, 8.454, 14.13], [5.055, 10.329, 10.197], [1.786, 7.338, 13.068], [7.308, 4.907, 11.446], [5.812, 6.977, 11.711], [7.448, 3.324, 8.802], [8.802, 5.524, 11.166], [1.737, 1.59, 7.873], [0.416, 7.836, 12.356], [8.158, 5.497, 5.666], [0.932, 2.723, 5.553], [3.029, 6.828, 5.873], [9.15, 5.234, 9.624], [5.858, 6.446, 15.658], [9.995, 9.21, 8.557], [10.008, 8.573, 10.018], [2.198, 1.496, 11.757], [6.322, 9.556, 6.071], [4.019, 7.942, 6.489], [8.679, 4.283, 8.344], [5.176, 5.4, 9.834], [8.521, 7.231, 11.576], [1.177, 5.092, 6.353], [6.14, 9.698, 7.688], [0.122, 8.522, 5.508], [1.842, 3.107, 11.733], [4.744, 5.787, 8.351], [5.435, 4.437, 5.735], [9.903, 0.354, 8.606], [5.754, 5.42, 11.323], [5.652, 0.36, 5.41], [0.051, 3.935, 6.131], [5.121, 4.496, 12.462], [9.838, 3.474, 7.526], [5.318, 2.445, 10.114], [8.956, 8.503, 7.544], [1.569, 0.82, 10.396], [9.759, 8.592, 11.594], [6.343, 2.176, 8.869], [4.578, 7.365, 7.925], [5.369, 8.294, 5.657], [9.338, 4.465, 5.177], [6.951, 8.082, 11.573], [8.583, 6.984, 5.266], [2.973, 9.179, 6.398], [10.256, 2.514, 9.886], [1.333, 9.26, 6.355], [5.412, 1.902, 7.572], [3.779, 1.274, 11.976], [9.041, 8.372, 5.922], [6.884, 8.999, 12.839], [1.845, 1.586, 6.254], [5.305, 7.936, 15.48], [5.596, 4.886, 7.298], [5.174, 1.177, 11.15], [6.346, 9.95, 9.263], [3.397, 1.702, 5.844], [2.791, 6.659, 12.043], [3.217, 5.222, 8.037], [0.969, 8.95, 7.912], [6.674, 5.241, 5.037], [6.366, 7.726, 23.537], [1.507, 3.827, 19.092], [10.322, 5.988, 23.91], [9.746, 7.576, 15.767], [7.624, 0.277, 13.468], [0.728, 9.145, 19.353], [2.264, 9.484, 23.958], [5.069, 9.475, 23.907], [2.582, 4.228, 22.133], [10.363, 4.239, 21.947], [4.262, 10.116, 17.581], [3.316, 1.944, 16.658], [2.264, 5.978, 23.951], [7.838, 0.729, 22.146], [6.364, 0.727, 23.533], [7.51, 9.48, 23.963], [10.114, 4.38, 19.696], [10.369, 0.731, 21.95], [7.279, 9.56, 17.214], [10.314, 2.491, 23.901], [2.588, 0.729, 22.142], [9.21, 9.959, 12.187], [5.119, 7.721, 21.948], [7.841, 7.734, 22.152], [9.318, 9.408, 16.76], [2.692, 3.585, 14.675], [9.41, 2.467, 20.179], [5.112, 4.225, 21.941], [2.258, 2.483, 23.952], [3.751, 9.478, 20.275], [2.918, 2.488, 18.641], [6.324, 3.247, 15.598], [5.646, 9.69, 16.218], [10.371, 7.745, 21.958], [0.76, 6.218, 19.552], [7.835, 4.235, 22.14], [3.702, 5.978, 22.424], [7.505, 2.48, 23.952], [8.953, 5.984, 22.436], [1.114, 4.232, 23.53], [0.837, 4.404, 15.322], [5.118, 0.722, 21.946], [4.624, 5.478, 15.258], [5.067, 5.971, 23.902], [2.669, 9.484, 18.721], [8.52, 2.253, 13.651], [9.884, 7.713, 19.845], [8.581, 6.085, 16.627], [5.063, 2.479, 23.899], [8.96, 7.628, 18.088], [1.366, 5.474, 16.799], [1.12, 7.734, 23.54], [1.115, 0.732, 23.535], [3.747, 5.904, 20.207], [3.704, 9.479, 22.429], [7.51, 5.976, 23.961], [8.948, 2.484, 22.427], [6.564, 6.201, 17.14], [10.32, 9.492, 23.921], [3.699, 2.479, 22.422], [2.707, 7.612, 17.871], [0.415, 2.447, 15.808], [8.943, 9.583, 20.315], [4.366, 3.592, 15.955], [9.045, 4.574, 17.985], [6.36, 4.228, 23.529], [10.284, 0.59, 19.707], [8.957, 9.484, 22.441], [2.589, 7.731, 22.145], [2.532, 5.759, 18.721], [7.232, 6.12, 14.806], [8.875, 5.922, 20.36], [6.15, 0.42, 14.825], [9.261, 4.504, 15.325], [9.393, 0.714, 17.898], [0.959, 9.72, 16.503], [6.436, 1.218, 12.132], [6.177, 0.022, 19.734], [1.706, 0.915, 18.998], [1.376, 5.987, 14.06], [6.132, 4.944, 19.623], [3.916, 4.278, 17.805], [1.497, 7.62, 15.961], [1.763, 0.885, 15.276], [1.322, 1.063, 13.07], [8.908, 0.109, 15.211], [7.316, 4.132, 13.817], [8.806, 2.192, 16.095], [10.112, 2.533, 11.979], [2.976, 4.667, 12.751], [4.14, 2.374, 20.096]]}, "structure_after_r2SCAN": {"cell_angstrom": [10.5, 10.5, 29.0], "elements": "O Si O O O O O O Si Si O O O Si O O O Si O O Si O O O Si Si O Si Si Si Si O O O O O O Si Si O Si O Si O O O O O Si Si O O O Si O O O Si O O Si O Si O O Si Si O O O O O Hf O O O Hf O O O O O O O O O Hf O Hf O O O O O O O Hf O O O O O Hf O Hf O O O Hf O Hf Hf Hf O O O Hf O Hf Hf O O O Hf Hf O Hf O Hf O O Hf O O O Hf O Hf Hf Hf O Hf O O O O O O O Ra O O Ra O Gd Gd O O Gd Gd Gd Gd O", "tags": "1100001100011111010100011011000110001000100101011100010010010101011010002121112222112222121221221112211112122222121211112112212221221111121221111111111111111111111", "positions_angstrom": [[9.685, 4.54, 12.214], [0.604, 1.392, 9.105], [7.84, 9.416, 5.505], [8.157, 5.403, 7.294], [1.144, 0.239, 5.751], [3.814, 4.537, 5.492], [6.99, 8.612, 10.008], [7.202, 0.808, 9.273], [5.002, 1.686, 6.027], [2.759, 5.348, 6.454], [5.724, 2.92, 5.281], [1.916, 8.404, 14.232], [5.078, 10.31, 10.231], [1.662, 7.247, 13.116], [7.31, 4.728, 11.419], [5.802, 6.788, 11.665], [7.448, 3.324, 8.802], [8.799, 5.383, 11.202], [1.737, 1.59, 7.873], [0.356, 7.704, 12.268], [8.158, 5.497, 5.666], [0.932, 2.723, 5.553], [3.029, 6.828, 5.873], [9.134, 5.209, 9.632], [5.512, 6.013, 15.424], [9.995, 9.21, 8.557], [9.944, 8.565, 10.006], [2.127, 1.422, 11.77], [6.322, 9.556, 6.071], [4.019, 7.942, 6.489], [8.679, 4.283, 8.344], [5.211, 5.311, 9.775], [8.464, 7.115, 11.544], [1.177, 5.092, 6.353], [6.14, 9.698, 7.688], [0.122, 8.522, 5.508], [1.733, 3.011, 11.817], [4.744, 5.787, 8.351], [5.435, 4.437, 5.735], [9.903, 0.354, 8.606], [5.763, 5.239, 11.263], [5.652, 0.36, 5.41], [0.051, 3.935, 6.131], [5.046, 4.26, 12.291], [9.838, 3.474, 7.526], [5.306, 2.415, 10.093], [8.956, 8.503, 7.544], [1.528, 0.798, 10.367], [9.675, 8.489, 11.578], [6.354, 2.159, 8.868], [4.578, 7.365, 7.925], [5.369, 8.294, 5.657], [9.338, 4.465, 5.177], [6.886, 7.932, 11.491], [8.583, 6.984, 5.266], [2.973, 9.179, 6.398], [10.221, 2.515, 9.854], [1.333, 9.26, 6.355], [5.412, 1.902, 7.572], [3.713, 1.236, 11.952], [9.041, 8.372, 5.922], [6.698, 8.887, 12.709], [1.845, 1.586, 6.254], [4.932, 7.485, 15.182], [5.596, 4.886, 7.298], [5.12, 1.179, 11.16], [6.343, 9.916, 9.271], [3.397, 1.702, 5.844], [2.812, 6.65, 12.206], [3.217, 5.222, 8.037], [0.969, 8.95, 7.912], [6.674, 5.241, 5.037], [5.828, 7.227, 23.343], [0.976, 3.359, 18.895], [9.784, 5.488, 23.716], [9.206, 7.221, 15.612], [7.394, 0.078, 13.489], [0.231, 8.68, 19.253], [1.726, 8.984, 23.764], [4.531, 8.976, 23.713], [2.045, 3.729, 21.94], [9.826, 3.74, 21.753], [3.609, 9.523, 17.203], [2.992, 1.497, 16.514], [1.727, 5.478, 23.758], [7.301, 0.23, 21.952], [5.827, 0.227, 23.34], [6.973, 8.98, 23.77], [9.603, 3.885, 19.543], [9.832, 0.231, 21.756], [6.708, 9.09, 17.03], [9.777, 1.991, 23.707], [2.051, 0.229, 21.948], [9.077, 9.817, 12.214], [4.582, 7.221, 21.755], [7.304, 7.234, 21.959], [8.759, 9.009, 16.679], [2.372, 3.326, 14.638], [8.933, 1.985, 20.028], [4.574, 3.726, 21.747], [1.721, 1.983, 23.758], [3.191, 8.986, 20.082], [2.397, 2.043, 18.466], [5.982, 2.825, 15.589], [5.131, 9.251, 15.946], [9.834, 7.245, 21.764], [0.249, 5.711, 19.436], [7.298, 3.735, 21.947], [3.165, 5.478, 22.23], [6.968, 1.98, 23.758], [8.416, 5.484, 22.243], [0.577, 3.732, 23.336], [0.485, 4.035, 15.12], [4.58, 0.223, 21.752], [4.335, 4.979, 14.961], [4.53, 5.472, 23.708], [2.12, 9.039, 18.542], [8.392, 1.951, 13.655], [9.415, 7.21, 19.696], [8.161, 5.645, 16.463], [4.526, 1.979, 23.706], [8.517, 7.16, 17.929], [0.79, 5.063, 16.664], [0.583, 7.234, 23.346], [0.578, 0.233, 23.341], [3.209, 5.419, 20.058], [3.167, 8.98, 22.235], [6.973, 5.477, 23.768], [8.411, 1.984, 22.233], [6.139, 5.779, 16.936], [9.783, 8.992, 23.727], [3.161, 1.98, 22.229], [2.149, 7.13, 17.797], [0.153, 2.105, 15.72], [8.441, 9.065, 20.141], [3.992, 3.15, 15.885], [8.543, 3.991, 17.792], [5.823, 3.728, 23.335], [9.801, 0.093, 19.598], [8.42, 8.984, 22.247], [2.052, 7.232, 21.952], [2.01, 5.279, 18.593], [6.906, 5.678, 14.625], [8.354, 5.431, 20.165], [5.768, 0.055, 14.669], [8.939, 4.155, 15.186], [8.852, 0.258, 17.834], [0.398, 9.316, 16.51], [6.32, 1.325, 12.222], [5.711, -0.927, 19.643], [1.186, 0.475, 18.809], [1.19, 5.853, 14.027], [5.616, 4.392, 19.469], [3.408, 3.867, 17.642], [0.959, 7.247, 15.907], [1.434, 0.324, 15.22], [1.224, 0.846, 12.998], [8.494, -0.213, 15.186], [6.911, 3.612, 13.708], [8.529, 1.962, 16.191], [9.99, 2.293, 11.972], [2.945, 4.594, 12.873], [3.538, 1.948, 19.946]]}, "run_times": ["melt and quench of 2 cells with the learned potential PET-MAD, 64 runs (163 atoms): 2,218 to 5,334 s each on 4 vCPUs (AMD EPYC, Intel Xeon).", "r²SCAN relaxation in VASP, 128 runs (163 atoms): 1,166 to 4,806 s each on 16 vCPUs (AMD EPYC, Intel Xeon).", "HSE06 single point in VASP, 4 runs (163 atoms): 1,309 to 2,585 s each on 16 vCPUs (AMD EPYC, Intel Xeon)."]}